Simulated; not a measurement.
{"formula": "Mg6ZnVO8", "space_group": "P4/mmm", "property": "electronic permittivity and Born charges", "method": {"name": "HSE06 perturbation theory, with the ions held, on the structure from r²SCAN+U (U = 1 eV on V), in its magnetic order", "program": "dft", "known_error": "In our tests of HSE06 on 15 magnetic insulators, beside four in which it gave no value or didn't finish, the electronic permittivity was typically 6% from the measured one, and no crystal's mean error was much over 10%, except in two compounds of Eu, whose values were 20 and 51% too high."}, "notes": ["The indices and the reflectance, at normal incidence, hold well below the gap and above the vibrations, and the polarisability is by Clausius and Mossotti's relation. A single permittivity is a mean over directions, and the single index and the reflectance follow from the mean electronic permittivity. The principal indices are listed lowest first, and the birefringence is their spread.", "Tensors have x along a and y in the plane of a and b, and a Born tensor is that of the atom at its site's listed position, with a row for each direction of the field. An element's sites are numbered in the structure's order.", "The structure's stability wasn't tested in HSE06.", "The remaining notes are on the crystal's structure and ground state.", "In our tests on oxides, the gap in r²SCAN with a U missed measured ones by 0.5 eV on average, and was about as often too wide as too narrow.", "r²SCAN+U can choose the wrong magnetic order, or give one to a crystal that really has none."], "caution": "Some of these results are doubtful; see the notes after them.", "values": {"electronic_permittivity": 3.41, "refractive_index": 1.85, "principal_refractive_indices": [1.837, 1.85, 1.85], "birefringence": 0.013, "reflectance_below_the_gap": 0.088, "electronic_polarisability_Å3_per_formula_unit": 16.1, "electronic_permittivity_tensor": [[3.42, 0, 0], [0, 3.42, 0], [0, 0, 3.37]], "born_charges_e": [{"site": "Mg1", "mean": 2.03, "tensor": [[2.02, 0, 0], [0, 2.02, 0], [0, 0, 2.04]]}, {"site": "Mg2", "mean": 2.05, "tensor": [[2.11, 0, 0], [0, 2.11, 0], [0, 0, 1.92]]}, {"site": "Mg3", "mean": 2.04, "tensor": [[2.07, 0, 0], [0, 1.98, 0], [0, 0, 2.07]]}, {"site": "Zn", "mean": 2.37, "tensor": [[2.36, 0, 0], [0, 2.36, 0], [0, 0, 2.41]]}, {"site": "V", "mean": 1.76, "tensor": [[1.78, 0, 0], [0, 1.78, 0], [0, 0, 1.74]]}, {"site": "O1", "mean": -1.98, "tensor": [[-2.66, 0, 0], [0, -1.67, 0], [0, 0, -1.63]]}, {"site": "O2", "mean": -2.14, "tensor": [[-2.45, 0, 0], [0, -1.97, 0], [0, 0, -2.0]]}, {"site": "O3", "mean": -1.99}, {"site": "O4", "mean": -2.07, "tensor": [[-1.82, 0, 0], [0, -1.82, 0], [0, 0, -2.57]]}]}, "structure": {"cell": {"a": 4.234, "c": 8.466}, "sites": [["Mg", "1a", 0, 0, 0], ["Mg", "1b", 0, 0, 0.5], ["Mg", "4i", 0, 0.5, 0.2488], ["Zn", "1c", 0.5, 0.5, 0], ["V", "1d", 0.5, 0.5, 0.5], ["O", "2e", 0, 0.5, 0.5], ["O", "2f", 0, 0.5, 0], ["O", "2g", 0, 0, 0.2499], ["O", "2h", 0.5, 0.5, 0.2474]], "relaxed_in": "r²SCAN+U (U = 1 eV on V)", "starting_structure": "a calculated one from the Materials Project"}, "ground_state": {"method": "r²SCAN+U", "program": "dft", "energy_above_hull_meV_per_atom": 53, "magnetic_order": "antiferromagnetic"}, "notes_on_the_results": {"notes": ["Where the gap without exact exchange is narrow or closed, as it is here, HSE06's electronic permittivity can be far off."]}, "run_times": {"this_property": ["HSE06 single point (32 atoms, 3×3×3 k-mesh, spin-polarised): 27 s on 16 vCPUs (AMD EPYC).", "HSE06 DFPT permittivity and Born charges with their ground state (32 atoms, 3×3×3 k-mesh, further k-points of its own for the field's response, spin-polarised): 3.1 min on 32 vCPUs (AMD EPYC).", "Together these used 1.8 vCPU-hours."]}}